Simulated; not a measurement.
{"formula": "NiIrO4", "space_group": "P2/c", "property": "band gap and magnetic moments under pressure", "method": {"name": "r²SCAN+U (U = 2.4 eV on Ni), from cells of slightly less and more volume with the shape and atoms relaxed, at 0 K", "program": "dft", "known_error": "In our tests of r²SCAN on nine mostly stiff crystals without moments, the gap's dE/d ln V was on average 1.0 eV from the measured one and its dE/dP 7 meV per GPa, though a soft crystal's error per GPa can be many times that, and those tests say nothing of a magnet's slopes."}, "notes": ["The remaining notes are on the crystal's structure and ground state.", "The ground state's two gaps alone don't show whether spin–orbit coupling has inverted the bands.", "The magnetic orders were compared without spin–orbit coupling, which is strong on Ir, and can change which is lowest.", "r²SCAN+U can choose the wrong magnetic order, or give one to a crystal that really has none."], "caution": "Some of these results are doubtful; see the notes after them.", "structure": {"cell": {"a": 4.424, "b": 5.559, "c": 5.026, "beta": 91.23}, "sites": [["Ni", "2e", 0, 0.1499, 0.25], ["Ir", "2f", 0.5, 0.6599, 0.25], ["O", "4g", 0.2407, 0.1172, 0.5914], ["O", "4g", 0.2712, 0.3916, 0.0707]], "relaxed_in": "r²SCAN+U (U = 2.4 eV on Ni)", "starting_structure": "a calculated one from the Open Quantum Materials Database"}, "values": {"gap_slope_with_pressure_meV_per_GPa": -8.4, "gap_slope_with_log_volume_eV": 1.4, "least_direct_gap_slope_with_log_volume_eV": 0.96, "log_moment_slope_with_log_volume": 0.79, "hydrostatic_bulk_modulus_GPa": 167}, "ground_state": {"method": "r²SCAN+U", "program": "dft", "energy_above_hull_meV_per_atom": 39, "band_gap_eV": 0.16, "band_gap_with_spin_orbit_eV": 0.15, "magnetic_order": "antiferromagnetic"}, "notes_on_the_results": {"notes": ["With 1% less and more volume (steps of 0.01 in ln V), and the shape and atoms relaxed, in the same magnetic order, the pressure changes by +1.71 and −1.63 GPa, which is a bulk modulus of 167 GPa. Each 1% of volume changes a by 0.48%, b by 0.29% and c by 0.23%, and the angles too.", "The r²SCAN+U gap changes by −14 meV when squeezed and by +14 meV when stretched, so dE/d ln V is 1.40 eV and dE/dP is −8.4 meV per GPa.", "The least direct gap changes by −10 meV when squeezed and by +10 meV when stretched, so its dE/d ln V is 0.96 eV and its dE/dP is −5.8 meV per GPa.", "The integral of the spin density's size, which is 0.62 μB per atom, changes by −0.81% when squeezed and by +0.77% when stretched, so d ln m/d ln V is 0.79.", "A slope of under 1 eV in the volume is within the method's error, so even its sign is unsure.", "Spin–orbit coupling may invert the bands, and these values, which leave it out, could then be far off.", "The remaining notes are on the crystal's structure and ground state.", "The crystal's relaxation began in space group P-1 with 12 atoms in the primitive cell, and ended within 0.03 Å of the higher symmetry of space group P2/c.", "The crystal lies 39 meV per atom above another structure of this formula, one from OQMD in space group Cmmm.", "The crystal has moments on Ir, which has no U, and in our tests on such compounds so narrow a gap in r²SCAN+U was typically a seventh of HSE06's."]}, "run_times": {"this_property": ["r²SCAN+U relaxation in a fixed cell, 7 runs (24 atoms, 168 k-points, spin-polarised): from 21 s (1 step) to 62 s (4 steps) on 16 vCPUs, summing to 4.3 min.", "r²SCAN+U single point with band energies, 3 runs (24 atoms, 168 k-points, bands at 187 k-points, spin-polarised): 38 s to 2.0 min each on 16 vCPUs, summing to 3.6 min.", "Together these used 2.1 vCPU-hours."]}}